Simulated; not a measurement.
{"defect": "one of the stack's own Si–Si bonds", "passivant": "O", "place": "1.0 Å into the Si from interface 1, Si(001) under Si₄O₅N₂", "stack": "Si₄O₅N₂ on Si(001)", "series": ["the passivants of one bond (at Si109–Si110, one of the stack's own Si–Si bonds) in a stack of Si₄O₅N₂ on Si(001), by the passivant"], "model": "The clean cell has 236 atoms and is 11.5 × 11.5 Å in the plane. It repeats 18 Å of Si and 11 Å of amorphous Si₄O₅N₂, with no vacuum. In the plane the Si has r²SCAN's lattice constant (a = 5.444 Å). The film is one small, fully bonded network of about 2.4 g/cm³, which stands in for the glass. The channel's atoms with one, two and three bonds to O or N number 4, 4 and 1 at interface 1, and 4, 5 and 3 at interface 2. The cell is one of 48 networks that were annealed by switching bonds under a model of springs, with six H atoms on chosen sorts of site. The learned potential PET-MAD relaxed the lowest, and r²SCAN chose among eight for a low energy, a clean gap, a small field in the channel and a usual density. The cell was aged until 47 anneals and pushes with PET-MAD proposed nothing that r²SCAN put 0.01 eV lower. r²SCAN then relaxed its atoms and its period. A real interface has many local structures, and this is only one.", "method": "Plane-wave PAW DFT in our DFT code, with waves that fade out about a cutoff of 510 eV and end at 561, the one k-point (¼, ¼, ¼) and 0.01 eV of Gaussian smearing. The meta-GGA r²SCAN and the screened hybrid HSE06 each relaxed all the atoms, at a fixed lattice. The learned potential PET-MAD, which knows no charge, relaxed 44 starts of the bare defect and 44 with the passivant, and proposed their forms. Rough neutral single points, and then the relaxed states' orbitals, suggested which charges could be stable with the Fermi level between about -1.6 and 2.7 eV on HSE06's scale below. No charge past ±4 was tried, nor past ±2 in a cell that differs from the clean one only by an O atom or an added H. r²SCAN relaxed the likeliest forms, and any that were built by rule, with the charge +2, +1 or 0 when bare and 0 with the passivant. In each charge that the bare defect or the passivated one held, it also relaxed any new form among the lowest two that another learned potential found from those forms and 32 or more distortions. For the bare and the passivated defect that search had two rounds, whose starts and forms are counted together, repeats included. The second had more and other distortions, and handed up to twice as many forms to r²SCAN. HSE06 relaxed the lowest of them, and further starts. Each charge's lowest state was then solved again with a free spin and a search for lower electronic states. A charge counts only if it stays at the defect, and its periodic images are removed by this study's own solution of Komsa and Pasquarello's model for layered dielectrics. The single points are only of the charges that HSE06 holds. So small a cell can't show a shallow level. A layer's band edges are calculated apart, in the same functional on a k-mesh, and lined up by the potential at its inner atoms. They are the bulk material's, and lack a thin layer's confinement, though a monolayer's are those of the lone sheet. A crystal's have r²SCAN's shift from spin–orbit coupling, which nothing else has, and a glass's lie in the tails of its bands. No energy has vibrations or temperature.", "known_errors": "Against 10 measured activation energies of H₂'s reaction with dangling bonds and of the H's loss, with zero-point terms, HSE06 was 0.35 eV off on average (16% of their size). That missed our marks, but beat predicting no change between like cases. The others' mean misses were: HISS 0.36 eV (17%), r²SCAN 0.39 eV (18%). At the Si and Ge of a channel, its barriers counted from H₂ in the gas were on average 0.33 eV too low (21%), and its energies to free an H atom 0.48 eV too high (18%). Some of the measured barriers count from H₂ dissolved in the oxide, which could move that first error by 0.1 eV (6%) either way. Those are all in Si, SiGe, SiC or SiO₂, and no other material's, passivant's or step's energy was checked. r²SCAN's anharmonic X–H stretches were on average 2.6% from 12 measured ones, some of them on free surfaces. That failed our check, as it did no better between like cases than predicting no change. Against 10 measured levels of dangling bonds at Si and SiC under SiO₂, HSE06 was 0.58 eV off on average (28% of the gap). That failed our check, as it did no better between like cases than predicting no change. On Si its +1/0 levels were on average 0.31 eV too low (28%), and its 0/−1 levels 0.13 eV too high (12%). On SiC those of a C adatom over a second-layer C, which may not be the measured centre, were 2.01 eV too high (62%). Against 46 measured levels of main-group defects in bulk crystals, placed in the middle of such stacks' channels, HSE06 gave a value for 43, and was 0.13 eV off on average (7% of the gap). That missed our marks, but beat predicting no change between like cases. Against 24 measured levels of transition metals placed likewise, HSE06 was 0.18 eV off on average (13% of the gap). That passed our check. Against 9 measured levels in insulators, which are less surely assigned, HSE06 gave a value for 7, and was 0.54 eV off on average (8% of the insulator's calculated gap), mostly too low. That missed our marks, but beat predicting no change between like cases. Against 36 measured valence offsets at insulators, HSE06 was 0.73 eV off on average (36% of their size), mostly too low. That missed our marks, but beat predicting no change between like cases. HSE06's isotropic hyperfine couplings were a median of 22% from 9 measured ones. That missed our marks, but beat predicting no change between like cases. A 4×4 k-mesh moved r²SCAN's formation energies of seven defects by up to 0.03 eV (about 1%) in a stack on Si that is 12 Å wide, and a Si vacancy's by 0.18 eV (about 5%) in one of 11 Å. The search for forms had one round unless the method says two, and it can miss a lower one, above all in a glass. After one round, a harder search put some charge over 0.1 eV lower in r²SCAN in 18 of 70 random defects, by 0.55 eV on average (19% of those formation energies) and up to 1.3. After two, a third round did so in 8 of 50 others, by 0.47 eV on average (23% of those formation energies) and up to 1.0. A state with fewer than two unpaired electrons had our DFT code's light search for lower electronic states, and its standard one lowered none of 180 such states. In 139 defects, VASP's r²SCAN levels on the same structures differed by 0.02 eV on average (0.8% of the first layer's HSE06 gap). In 73 cases drawn at random, a wider search from another seed found a passivated form over 0.1 eV lower in r²SCAN for 21, by up to 3.44 eV (74% of its binding energy). In 69 cases, VASP's r²SCAN binding energy on the same structures differed by 0.03 eV on average (0.5%).", "notes": ["Bare: At a level outside the gap of Si, one of the two charges would in time give its carrier to those bands. It stays at the defect here, since this thin cell's gap is wider or its own atoms hold it.", "With the passivant: No other charge was run, as no form had an orbital at the defect that could take one in that range. This cell can't show a shallow level."], "conventions": "Edges, levels and orbitals count from each functional's own valence edge of Si, where that layer comes nearest to the bare defect. A built-in field makes that edge vary with depth, which moves any energy that changes the charge. A binding energy is what it takes to remove the passivant, and a reaction energy is negative where passivation gives energy off. An energy at an edge or at mid-gap has the Fermi level there in Si, and each defect in its lowest held charge. Atoms keep their numbers in the clean stack, added ones follow those, and z runs across the layers. Each near atom is at its periodic image nearest the defect, so a bond may cross the cell's edge. An IAO charge is an atom's charge in our DFT code's intrinsic atomic orbitals.", "band_edges_eV": {"HSE06": {"Si": {"valence": 0.0, "conduction": 1.13}, "amorphous Si₄O₅N₂": {"valence": -2.5, "conduction": 3.51}}, "HISS": {"Si": {"valence": 0.0, "conduction": 1.41}, "amorphous Si₄O₅N₂": {"valence": -2.82, "conduction": 4.04}}, "TASK": {"Si": {"valence": 0.0, "conduction": 1.0}, "amorphous Si₄O₅N₂": {"valence": -2.38, "conduction": 4.25}}, "r²SCAN": {"Si": {"valence": 0.0, "conduction": 0.76}, "amorphous Si₄O₅N₂": {"valence": -2.1, "conduction": 2.94}}, "G₀W₀ from HSE06, in the bulk crystal, on HSE06's scale, with no like correction to the defect's levels": {"known_error": "G₀W₀'s edges aren't shown to be better than the hybrids'. It has no vertex terms or vibrations, its gap of Si is 1.41 eV, or 26% over the 1.12 measured at room temperature, and a start from r²SCAN made seven crystals' gaps 6 to 15% narrower.", "Si": {"valence": -0.55, "conduction": 0.86}}}, "binding_energy_eV": {"against a free O atom": {"with both in charge 0": {"HSE06": 7.27, "HISS": 7.46, "r²SCAN": 7.56}, "at the valence edge": {"HSE06": 7.27, "HISS": 7.46, "r²SCAN": 7.56}, "at mid-gap": {"HSE06": 7.27, "HISS": 7.46, "r²SCAN": 7.56}, "at the conduction edge": {"HSE06": 7.27, "HISS": 7.46, "r²SCAN": 7.56}}}, "reaction_energy_at_mid-gap_eV": {"exchanging atoms with O₂ molecules": {"HSE06": -4.55, "HISS": -4.93, "r²SCAN": -4.74}, "from H₂O, giving off H₂": {"HSE06": -1.94, "HISS": -2.17, "r²SCAN": -2.25}}, "effect on the gap of Si": {"bare, it is neutral across the gap; with the passivant, it is neutral across the gap": ["HSE06", "HISS", "r²SCAN"]}, "lowest_held_charges_as_the_Fermi_level_rises_through_that_gap": {"bare": {"HSE06": ["0"], "HISS": ["0"], "TASK": ["0"], "r²SCAN": ["0"]}, "passivated": {"HSE06": ["0"], "HISS": ["0"], "r²SCAN": ["0"]}}, "charge_transition_levels_eV": {"bare": {"+2/0": {"HSE06": -0.66, "HISS": -0.54, "TASK": -1.04, "r²SCAN": -0.81}}, "passivated": "No deep level was found."}, "agreement_of_the_functionals": {"spread_of_the_binding_energy_at_mid-gap": "0.29 eV, or 4% of HSE06's binding energy", "all_give_the_reaction_with_the_elements_one_sign": true, "all_give_one_effect_on_the_gap": true}, "bare_at_mid-gap_in_HSE06": [{"charge": "0", "net_spin_moment_mu_B": 0, "atoms": [{"atom": "Si109", "bonds_angstrom": {"O222": 1.649, "Si105": 2.386, "Si100": 2.439, "Si110": 2.507}, "bond_angles_degrees": [102.0, 105.7, 106.0, 107.1, 116.7, 117.7], "iao_charge": 0.55, "iao_charge_in_the_clean_stack": 0.55}, {"atom": "Si110", "bonds_angstrom": {"O224": 1.648, "Si101": 2.339, "Si102": 2.379, "Si109": 2.507}, "bond_angles_degrees": [102.0, 104.2, 105.6, 110.6, 111.3, 122.6], "iao_charge": 0.55, "iao_charge_in_the_clean_stack": 0.55}], "distances_across_the_defect_angstrom": {"Si109–Si110": 2.51}, "largest_move_of_a_host_atom_angstrom": {"within 5 Å": 0.0, "beyond": 0.01}, "included_correction_for_periodic_images_eV": 0.0}], "passivated_in_HSE06": [{"charge": "0", "net_spin_moment_mu_B": 0, "atoms": [{"atom": "O237", "bonds_angstrom": {"Si110": 1.629, "Si109": 1.633}, "bond_angles_degrees": [148.0], "iao_charge": -0.9}, {"atom": "Si109", "bonds_angstrom": {"O222": 1.625, "O237": 1.633, "Si105": 2.366, "Si100": 2.422}, "bond_angles_degrees": [102.1, 106.0, 107.2, 107.7, 110.8, 121.7], "iao_charge": 1.06, "iao_charge_in_the_clean_stack": 0.55}, {"atom": "Si110", "bonds_angstrom": {"O237": 1.629, "O224": 1.629, "Si101": 2.317, "Si102": 2.358}, "bond_angles_degrees": [104.9, 105.0, 107.2, 107.7, 115.4, 116.2], "iao_charge": 1.06, "iao_charge_in_the_clean_stack": 0.55}], "distances_across_the_defect_angstrom": {"Si109–Si110": 3.14}, "new_bonds_angstrom": {"Si109–O237": 1.63, "Si110–O237": 1.63}, "broken_bonds_angstrom": {"Si109–Si110": 3.14}, "largest_move_of_a_host_atom_angstrom": {"within 5 Å": 0.38, "beyond": 0.1}, "included_correction_for_periodic_images_eV": 0.0, "near_atoms_angstrom": {"O237": [0.0, 0.02, 0.3], "Si110": [-0.03, 1.55, -0.25], "Si109": [0.04, -1.57, -0.05], "O222": [0.34, -2.23, 1.41], "O224": [-0.34, 2.53, 1.02], "Si101": [-1.88, 1.75, -1.63], "Si105": [1.95, -1.9, -1.4], "Si102": [2.07, 1.87, -1.28], "Si100": [-1.98, -2.09, -1.28], "O231": [-2.18, -0.28, 2.34], "Si95": [1.98, 0.01, -2.79], "Si92": [-1.9, -0.23, -2.84], "O206": [-0.38, 1.43, 3.42], "Si169": [0.09, 2.77, 2.55], "Si176": [-1.27, 0.03, 3.64], "Si180": [0.22, -2.69, 2.95], "H119": [-0.01, -4.03, -0.15], "O191": [-0.37, -1.37, 3.79], "Si116": [-3.79, 1.42, -0.34], "N131": [-3.49, 1.95, 1.3], "O223": [1.71, 3.01, 2.48]}}], "higher_forms_with_the_passivant": {"charge 0": {"r²SCAN": [{"eV_higher": 0.74, "net_spin_moment_mu_B": 0, "new_bonds_angstrom": {"Si100–O237": 1.64, "Si109–O237": 1.63}, "broken_bonds_angstrom": {"Si100–Si109": 3.08}}, {"eV_higher": 1.32, "net_spin_moment_mu_B": 0, "new_bonds_angstrom": {"Si102–O237": 1.63, "Si110–O237": 1.62}, "broken_bonds_angstrom": {"Si102–Si110": 3.08}}]}}, "run_times": ["r²SCAN relaxation in our DFT code, 18 runs (236 to 237 atoms): 60 to 326 s each on 16 vCPUs (AMD EPYC, Intel Xeon).", "search of the defect's forms with the learned potential PET-MAD, 4 runs (236 to 237 atoms): 273 to 363 s each on 16 vCPUs (AMD EPYC).", "r²SCAN single point with a search for lower states in our DFT code, 4 runs (236 to 237 atoms): 93 to 426 s each on 16 vCPUs (AMD EPYC, Intel Xeon).", "r²SCAN rough single points on the proposed forms in our DFT code, 4 runs (236 to 237 atoms): 25 to 148 s each on 16 vCPUs (AMD EPYC, Intel Xeon).", "relaxations with a learned potential, and not DFT, 6 runs (236 to 237 atoms): 5 to 12 s each on one shared H100.", "HSE06 relaxation in our DFT code, 2 runs (236 to 237 atoms): 245 to 488 s each on 16 vCPUs (AMD EPYC, Intel Xeon).", "HSE06 single point with a search for lower states in our DFT code, 3 runs (236 atoms): 27 to 29 s each on one H200.", "HSE06 relaxation in our DFT code, 3 runs (236 atoms): 20 to 39 s each on one H200.", "HISS single point with a search for lower states in our DFT code, 3 runs (236 atoms): 41 to 48 s each on one H200.", "TASK single point with a search for lower states in our DFT code, 3 runs (236 atoms): 90 to 358 s each on 16 vCPUs (AMD EPYC, Intel Xeon).", "HSE06 single point with a search for lower states in our DFT code (237 atoms): 479 s on 32 vCPUs (AMD EPYC).", "HISS single point with a search for lower states in our DFT code (237 atoms): 45 s on one H100."]}